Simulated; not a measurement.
{"formula": "NiPd2Ge4", "space_group": "R-3m", "property": "electric field gradients and quadrupole couplings", "method": {"name": "r²SCAN", "program": "our DFT code", "known_error": "In our tests on 74 crystals, 83 quadrupole couplings of various elements lay typically 10% from the measured ones, and within 25% four times in five, though small ones can be far off."}, "notes": ["The gradients are for atoms at rest. Vzz is the tensor's principal value of largest size. A coupling is the size of eQVzz/h, for the isotope's tabulated quadrupole moment Q (Stone, IAEA, INDC(NDS)-0833, 2021). A site's number counts its element's sites in the structure's order.", "The gradient at Pd is what is left of large parts that cancel. In our repeats of gradients over 0.3 × 10²¹ V/m² that passed our other checks, our DFT code's and VASP's sizes differed by over a quarter at 3 of 36 sites of Pd and 12 of 55 of Pt.", "The gradient at Ni is less sure than the known error says. In our repeats of gradients over 0.3 × 10²¹ V/m² that passed our other checks, our DFT code's and VASP's sizes differed by over a quarter at 17 of 48 sites of Ni and 12 of 44 of Ir, against 4% of all others."], "caution": "Some of these results are doubtful; see the notes after them.", "structure": {"cell": {"a": 3.856, "c": 26.74}, "sites": [["Ni", "3a", 0, 0, 0], ["Pd", "6c", 0, 0, 0.095], ["Ge", "6c", 0, 0, 0.1948], ["Ge", "6c", 0, 0, 0.3714]], "relaxed_in": "r²SCAN", "starting_structure": "a calculated one from the Alexandria database"}, "values": {"sites": {"Ni": {"Vzz_1e21_V_per_m2": -1.56, "asymmetry": 0.0, "isotope": "61Ni", "quadrupole_coupling_size_MHz": 6.11, "highest_NQR_line_MHz": 3.06}, "Pd": {"Vzz_1e21_V_per_m2": -4.11, "asymmetry": 0.0, "isotope": "105Pd", "quadrupole_coupling_size_MHz": 65.6, "highest_NQR_line_MHz": 19.7}, "Ge1": {"Vzz_1e21_V_per_m2": 1.74, "asymmetry": 0.0, "Vzz_axis": "along c (towards a neighbouring Pd)", "isotope": "73Ge", "quadrupole_coupling_size_MHz": 8.24, "highest_NQR_line_MHz": 1.37}, "Ge2": {"Vzz_1e21_V_per_m2": 9.03, "asymmetry": 0.0, "Vzz_axis": "along c", "isotope": "73Ge", "quadrupole_coupling_size_MHz": 42.8, "highest_NQR_line_MHz": 7.13}}}, "ground_state": {"method": "r²SCAN", "program": "our DFT code", "energy_above_hull_meV_per_atom": 119, "magnetic_order": "none"}, "notes_on_the_results": {"notes": ["By Löwdin's projections, Ge1's p orbital along the axis of Vzz holds 0.87 electrons, and the two across it 0.86 each on average; Ge2's p orbital along the axis of Vzz holds 0.81 electrons, and the two across it 0.97 each on average. These counts move charge from anions to cations, so they compare only between sites with like neighbours, and to about 0.03 electron. In our tests an imbalance of under 0.2 electron followed the gradient poorly.", "At Ni and Pd, a coarser mesh of k-points may change the gradient by up to a quarter, or by 0.04 × 10²¹ V/m² where it is small."]}, "run_times": {"this_property": ["Our DFT code, r²SCAN single point with electric field gradients (7 atoms, 3,888 k-points): 14 s on 16 vCPUs (Intel Xeon).", "Our DFT code, r²SCAN single point with electric field gradients (7 atoms, 2,000 k-points): 45 s on 4 vCPUs (Intel Xeon).", "Our DFT code, r²SCAN single point (7 atoms, 968 k-points): 22 s on 4 vCPUs (Intel Xeon).", "Together these used 8.2 vCPU-minutes."]}}